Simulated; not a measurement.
{"formula": "Ca3Mn(SO4)2(OH)6·3H2O", "space_group": "P6_3/mmc", "property": "magnetic ordering temperature, exchange couplings and magnons", "method": {"name": "r²SCAN+U (U = 1.7 eV on Mn) fit to collinear orders' energies, with a classical Monte Carlo", "program": "The DFT code and UppASD 6.0.2", "known_error": "On oxides and fluorides with a U it was mostly too low, and came within a quarter of the measured ordering temperature for 7 of 9 in our first test but only 1 of 11 in a second, where it gave 0.1 to 2 times the measured one, and it was far too high for a ferromagnetic iodide."}, "notes": ["These values belong to the calculated collinear order, which may well not be the real one, and another order would have others.", "The couplings are from the energies of collinear orders, with the relaxed crystal held. 9 runs were made, in cells of up to 140 atoms. The k-meshes have 8 to 27 points.", "The model leaves out anisotropy, which can hold a collinear order against a small gain.", "The Curie–Weiss temperature is much rougher than an ordering temperature, and can have the wrong sign where couplings compete.", "A coupling's neighbours are the number of such pairs that an atom of its first site has, on average.", "With the same couplings, quantum spins S would have mean-field and Curie–Weiss temperatures (S + 1)/S times as large as these classical ones.", "With a U the couplings and magnons may still be too strong. Classical spins order too low, which can hide that in the temperature.", "The remaining notes are on the crystal's structure and ground state.", "The crystal's relaxation began in space group P-62c with 70 atoms in the primitive cell, and ended within 0.03 Å of the higher symmetry of space group P6_3/mmc.", "In our tests on oxides, the gap in r²SCAN with a U missed measured ones by 0.5 eV on average, and was about as often too wide as too narrow.", "r²SCAN+U can choose the wrong magnetic order, or give one to a crystal that really has none."], "caution": "Some of these results are doubtful; see the notes after them.", "structure": {"cell": {"a": 8.484, "c": 10.794}, "sites": [["Ca", "6h", 0.1514, 0.3028, 0.25], ["Mn", "2a", 0, 0, 0], ["H", "12k", 0.156, 0.312, 0.5584], ["H", "12k", 0.4495, 0.899, 0.6808], ["S", "4f", "1/3", "2/3", 0.025], ["O", "4f", "1/3", "2/3", 0.6125], ["O", "6h", 0.5076, 0.0152, 0.25], ["O", "12k", 0.1017, 0.2034, 0.6105], ["O", "12k", 0.2381, 0.4762, 0.0683]], "relaxed_in": "r²SCAN+U (U = 1.7 eV on Mn)", "starting_structure": "a measured one from the Crystallography Open Database"}, "values": {"neel_temperature_K": null, "mean_field_temperature_K": null, "curie_weiss_temperature_K": -2.0, "model_keeps_the_order": false, "magnon_bandwidth_meV": null, "mean_spins_with_what_they_induce_μB": {"Mn": 3.0}, "chief_couplings": [{"pair": "Mn–Mn", "distance_Å": 5.4, "neighbours": 2, "spins": "opposed", "J_meV": -0.25}, {"pair": "Mn–Mn", "distance_Å": 8.48, "neighbours": 6, "spins": "parallel", "J_meV": 0.0}]}, "ground_state": {"method": "r²SCAN+U", "program": "dft", "energy_above_hull_meV_per_atom": 0, "magnetic_order": "antiferromagnetic", "kind_of_order_is_decided_in_this_method": false}, "notes_on_the_results": {"notes": ["They are fitted to E = −Σ J e·e over pairs of unit vectors, so a positive J favours parallel spins. There are 2 couplings, out to 8.5 Å, which take in those of longer bonds. The fit misses the energies by 0.00 meV per spin, where those energies span 0.51 meV per spin.", "All of one atom's couplings add up to: Mn +0.49 meV. In such a sum each counts as positive where it favours this order. In the model, parallel spins lie 0.50 meV per spin above this order, with the structure held.", "Cooled in UppASD, the model ends in a spiral or canted state, 0.01 meV per spin below this order. That gain is 3.7% of the cooled state's energy. In that state the Mn–Mn pairs at 8.48 Å that are parallel in this order have a mean cosine of −0.50.", "In a classical Monte Carlo (UppASD) the cooled state orders at 0.27 K, against 2.0 K in mean field. Since that state isn't the collinear order that was calculated, neither of its temperatures is given as a value. Its couplings of over a twentieth of the strongest join the spins only into chains. The Monte Carlo's figure then rests on what little holds the order together, and on the shape of the sample that was simulated, so it isn't given as a value. Whether and where the real crystal orders would also depend on quantum fluctuations and on the anisotropy, which is left out.", "The remaining notes are on the crystal's structure and ground state.", "The magnetic order is undecided, since the lowest states are too close to rank with confidence.", "The gap depends on the order: in r²SCAN+U and on the same k-points, another state, with a net moment of 3.0 μB per formula unit, has a gap that is 0.18 eV narrower."]}, "run_times": {"this_property": ["r²SCAN+U single point, 9 runs (spin-polarised): from 15 s (70 atoms, 3×3×3 k-mesh) to 48 s (140 atoms, 18 k-points) on 16 vCPUs (AMD EPYC), summing to 4.9 min.", "UppASD, classical Heisenberg Monte Carlo temperature scan with the model's ground state (2 spins and 8 couplings per cell, supercells of some thousands of spins): 40 s on 16 vCPUs (AMD EPYC).", "Together these used 90 vCPU-minutes."]}}